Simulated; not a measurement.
{"formula": "Nb2WGa2", "space_group": "P4/mbm", "property": "Bader charges", "method": {"name": "r²SCAN, with Bader's analysis of the density", "program": "our DFT code", "known_error": "In our tests on over 100 crystals, our DFT code's and VASP's mean charges of an element differed by 0.01 e in the median, and by about 0.3 e at most, in perchlorates, where our DFT code's match a calculation with all the electrons."}, "notes": ["A Bader charge is not an oxidation state: in a salt it's usually smaller, and in an alloy it also counts how the atoms share the space.", "Our own script averages the atoms' charges, and gives any maximum of the density on a bond between two like atoms of a non-metal or metalloid to those atoms.", "Electrons between the atoms, as in an electride, count as an atom's unless the density has a maximum there.", "The values leave out spin–orbit coupling."], "values": {"mean_charges_e": {"Nb": 0.95, "W": -0.24, "Ga": -0.83}, "mean_basin_volumes_Å3": {"Nb": 14.8, "W": 20.0, "Ga": 15.4}}, "structure": {"cell": {"a": 6.761, "c": 3.516}, "sites": [["Nb", "4g", 0.1753, 0.6753, 0], ["W", "2b", 0, 0, 0.5], ["Ga", "4h", 0.3726, 0.8726, 0.5]], "relaxed_in": "r²SCAN", "starting_structure": "a calculated one from the Alexandria database"}, "ground_state": {"method": "r²SCAN", "program": "our DFT code", "energy_above_hull_meV_per_atom": 50, "magnetic_order": "none"}, "run_times": {"this_property": ["Our DFT code, r²SCAN single point with Bader charges (10 atoms, 576 k-points): 24 s on 4 vCPUs (AMD EPYC)."]}}